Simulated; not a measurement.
{"formula": "LaSc2Cu", "space_group": "P4/mmm", "property": "orbital make-up of the electronic states", "method": {"name": "r²SCAN, with Löwdin's projections of the states", "program": "our DFT code", "known_error": "In our tests on 61 crystals, our DFT code and VASP agreed within 0.05 eV on a centre and 1 point on a share nine times in ten, but another choice of orbitals often changes a share by 10 to 60% of itself, and typically moves a centre by 0.1 eV, or by 0.3 for an early metal's d and 0.7 for a metal's p."}, "notes": ["Our DFT code projects the states on free atoms' orbitals, made orthogonal by Löwdin's method, and our own script averages over energy, so counts and shares are approximate.", "A shell's centre is the mean energy of the middle 80% of its filled states, over all its element's atoms, and its marks are the means around their 10% and 90% points. Its count includes its share of the bonds, so a formally empty shell has one too.", "Energies are from the Fermi level, and states are counted down to −12 eV, or −17 for La 5d and Sc 3d. A shell may have gaps between its marks, so its centre is a mean and needn't be a level. Weight in a distant band can pull a mark far out, and the centre too.", "Densities of states are of both spins, and are converged to about 5%, except beside narrow peaks and in dips. Those at the Fermi level are averaged over about 0.1 eV, so beside a steep edge they take in its tail.", "The rest of the states lies in shells that aren't named, such as most elements' outer s, or in no orbital, as between the atoms. Most metals' empty p shells aren't projected on, so their neighbours' counts and shares take in part of that weight.", "The d shells of La and Sc are wide enough to take in part of the neighbours' states, so their weight in the filled states and at the Fermi level can be too high.", "The f shell of La is empty in the free atom, so its count is mixed in from other states, and its weight in the filled states and at the Fermi level depends much on the projection."], "values": {"filled_shells": {"La 5d": {"electrons_per_atom": 2.7, "centre_eV": -0.98, "lower_mark_eV": -2.4, "upper_mark_eV": -0.2}, "La 4f": {"electrons_per_atom": 0.1, "centre_eV": -0.53, "lower_mark_eV": -1.5, "upper_mark_eV": -0.1}, "Sc 3d": {"electrons_per_atom": 1.8, "centre_eV": -1.35, "lower_mark_eV": -3.7, "upper_mark_eV": -0.2}, "Cu 3d": {"electrons_per_atom": 9.7, "centre_eV": -3.42, "lower_mark_eV": -3.7, "upper_mark_eV": -2.9}}, "states_at_the_fermi_level_per_eV_per_atom": 1.21, "mean_states_per_eV_per_atom_in_ranges_from_the_fermi_level": {"−1.5 to 0 eV": 0.99, "−0.3 to 0 eV": 1.29, "0 to 0.3 eV": 1.32, "0 to 1.5 eV": 1.44}, "shares_at_the_fermi_level_percent": {"Sc 3d": 45, "La 5d": 30, "La 4f": 3, "Cu 3d": 3, "the rest": 18}, "states_at_the_fermi_level_per_eV_per_atom_of_its_element": {"La 5d": 1.47, "La 4f": 0.17, "Sc 3d": 1.1, "Cu 3d": 0.16}}, "structure": {"cell": {"a": 3.313, "c": 8.651}, "sites": [["La", "1a", 0, 0, 0], ["Sc", "2h", 0.5, 0.5, 0.3215], ["Cu", "1b", 0, 0, 0.5]], "relaxed_in": "r²SCAN", "starting_structure": "a calculated one from the Alexandria database"}, "ground_state": {"method": "r²SCAN", "program": "our DFT code", "energy_above_hull_meV_per_atom": 97, "magnetic_order": "none"}, "notes_on_the_results": {"notes": ["Within 1.5 eV of the Fermi level the density of states, per eV and atom and averaged over about 0.1 eV, is highest (1.89) at +1.40 eV. Within 1.5 eV of the Fermi level it is lowest (0.68) at the lower end of that range."]}, "run_times": {"this_property": ["Our DFT code, r²SCAN single point with density of states (4 atoms, 484 k-points, 3,200-point k-mesh for the density of states): 52 s on 4 vCPUs (Intel Xeon)."]}}